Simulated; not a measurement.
{"formula": "BaGe6N8", "space_group": "Imm2", "property": "Pockels effect", "method": {"name": "r²SCAN perturbation theory for χ⁽²⁾, the Raman tensors, the Born charges and the vibrations at Γ, in a clamped cell at 0 K and at low optical frequency", "program": "The DFT code, with our own scripts for combining those by Veithen, Gonze and Ghosez's formula", "known_error": "In our tests on ten bulk crystals with gaps over 1.5 eV in r²SCAN, a main entry was typically 16% from the measured one and 0.6 to 1.3 times it, but three or four times off against films of AlN and GaN, and other entries were rougher."}, "notes": ["r is in Voigt's notation, with x, y and z along a, b and c. Symmetry gives the entries that aren't listed, and all change sign in the inverted crystal.", "Each largest value is over all polarisations of the light and directions of the field. The field's sense, which isn't given, is the one that makes r positive, and its parts' signs follow that.", "A field E changes the refractive index n by −n³rE/2.", "The remaining notes are on the crystal's structure and ground state.", "The gap in r²SCAN is typically 20 to 30% too narrow, by our tests."], "values": {"largest_r_pm_per_V": 1.64, "largest_n3r_pm_per_V": 19.9, "largest_n3r_over_the_permittivity_along_the_field_pm_per_V": 1.51, "of_the_largest_r": {"light_polarised": "along b", "field": "along c", "electrons_part_pm_per_V": 0.51, "ions_part_pm_per_V": 1.13, "clamped_permittivity_along_the_field": 13.2, "vibrations_that_give_most": [{"frequency_cm-1": 76, "part_pm_per_V": 0.99, "kinetic_energy": "79% on Ba and 15% on Ge"}, {"frequency_cm-1": 339, "part_pm_per_V": 0.44, "kinetic_energy": "77% on N and 23% on Ge"}]}, "r_pm_per_V": {"r23": -1.64, "r13": -1.34, "r33": 1.07, "r42": -0.94, "r51": -0.09}, "electrons_parts_pm_per_V": {"r23": -0.51, "r13": -0.24, "r33": 1.37, "r42": -0.53, "r51": -0.23}, "ions_parts_pm_per_V": {"r23": -1.13, "r13": -1.1, "r33": -0.3, "r42": -0.42, "r51": 0.14}, "refractive_indices_for_light_polarised": {"along a": 2.234, "along b": 2.299, "along c": 2.258}}, "structure": {"cell": {"a": 8.325, "b": 9.773, "c": 5.105}, "sites": [["Ba", "2a", 0, 0, 0], ["Ge", "4d", 0, 0.3748, 0.4695], ["Ge", "8e", 0.2038, 0.3406, 0.9787], ["N", "4c", 0.2018, 0, 0.5572], ["N", "4d", 0, 0.3113, 0.1279], ["N", "8e", 0.185, 0.3061, 0.622]], "relaxed_in": "r²SCAN", "starting_structure": "a guess, made by putting other elements into another crystal's structure, and relaxing or resizing it with learned potentials"}, "ground_state": {"method": "r²SCAN", "program": "dft", "energy_above_hull_meV_per_atom": 0, "magnetic_order": "none"}, "notes_on_the_results": {"notes": ["The electrons' response keeps r²SCAN's own gap, which is about 3.6 eV on its k-mesh, though a mesh can miss the band edges. The cell is clamped, as above its acoustic resonances, so the part that a piezoelectric strain adds is left out.", "The product n³r is largest for about the same light and field as r.", "The ratio of n³r to the clamped permittivity along the field is largest for about the same light and field as r."]}, "run_times": {"this_property": ["r²SCAN DFPT Raman tensors and χ⁽²⁾ with their ground state (15 atoms, 3×3×3 k-mesh, 6×6×6 k-mesh for the density and further k-points of its own for the field's response): 1.9 min on 16 vCPUs (AMD EPYC).", "r²SCAN DFPT Γ-point phonons, permittivity and Born charges with their ground state (15 atoms, 45 k-points, further k-points of its own for the field's response): 33 s on 16 vCPUs (AMD EPYC).", "Together these used 38 vCPU-minutes."]}}